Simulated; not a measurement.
{"formula": "In8SbAs7", "space_group": "F-43m", "property": "barrier to an atom's migration", "of": {"atom": "In", "mechanism": "interstitial", "path": "the easiest"}, "method": {"name": "r²SCAN+rVV10 in a supercell, on paths from nudged elastic bands in the learned potential PET-MAD", "program": "The DFT code, with UPET 0.3.1 and ASE 3.30 for the paths"}, "notes": ["The barrier is the least energy, above the lowest form of one isolated interstitial, at which the hops that were found join into an endless path. The energy to make the interstitial, its binding to other defects, and zero-point motion are left out.", "The potential's own values and the hops' lengths come from structures that the learned potential PET-MAD relaxed and DFT didn't. The potential was trained on r²SCAN.", "The limiting hop is that of DFT's path, and needn't be the one that sets the potential's own barrier.", "Fixed settings of the search for hops, unless a run says otherwise: BFGS relaxes the defect's forms to 0.015 eV/Å or for 150 steps, whichever comes first. A band starts with 5 to 9 images between its ends, and has springs of 1 eV/Å² and the improved tangent. FIRE moves it to 0.3 eV/Å or for 25 steps, and then, with its top image climbing and looser limits for the others, to 0.04 eV/Å or for 80 steps. A band that passes a resting place is split there. A top image that hasn't settled is then moved on its own, by BFGS. A hop is given up if its ends relax to other places, if over 0.12 eV/Å is left on its top image, or if an atom jumps over 2.2 Å between images. In a larger cell BFGS relaxes each form and saddle to 0.01 eV/Å or for 110 steps, with a saddle kept from moving along its band. Any band still running 120 minutes into the search is stopped, and so is any relaxation at 180 minutes.", "Fixed settings of DFT's correction of a hop: it takes up to 10 quasi-Newton steps, which start from the potential's force constants and move no atom over 0.2 Å. They end once the next is predicted to change the energy by under 0.02 eV, or 0.06 after the last that is allowed, and that change is added. A saddle whose first forces reach 0.15 eV/Å (rms) is also tested by a step off it, if any step is left.", "The values leave out spin–orbit coupling."], "caution": "Some of these results are doubtful; see the notes after them.", "structure": {"cell": {"a": 12.278}, "sites": [["In", "16e", 0.1295, 0.1295, 0.1295], ["In", "16e", 0.6247, 0.6247, 0.6247], ["Sb", "4a", 0, 0, 0], ["As", "4b", 0.5, 0.5, 0.5], ["As", "24g", 0.5005, 0.25, 0.25]], "relaxed_in": "r²SCAN+rVV10", "starting_structure": "an ordered model of a disordered alloy, made by putting other elements into a structure from the Materials Project or the Crystallography Open Database and relaxing it with the learned potential PET-OMat"}, "values": {"barrier_eV": 0.51, "path_crosses_the_crystal": "in all three directions", "hops_calculated_in_DFT": [{"between": "form C and form C", "atoms_move_by_Å": [2.69, 2.68], "saddle_above_the_lowest_form_eV": 0.36}, {"between": "form C and form C", "atoms_move_by_Å": [2.66, 2.66], "saddle_above_the_lowest_form_eV": 0.51}, {"between": "form D and form A", "length_Å": 2.64, "direction": "along ⟨111⟩", "saddle_above_the_lowest_form_eV": 0.87}, {"between": "form C and form B", "length_Å": 2.67, "direction": "along ⟨111⟩", "saddle_above_the_lowest_form_eV": 1.02}, {"between": "form C and form A", "length_Å": 2.62, "direction": "along ⟨111⟩", "saddle_above_the_lowest_form_eV": 1.13}], "energy_above_the_lowest_form_eV": {"form C": 0.0, "form D": 0.05, "form A": 0.14, "form B": 0.17}, "neighbours_of_the_atom_that_moves_farthest": {"at_the_limiting_saddle": "2 As at 2.64 to 2.83 Å, 1 Sb at 2.95 Å and 4 In at 3.07 to 3.35 Å", "nearest_other_atom_there": "As at 3.54 Å", "nearest_As_there_had_they_not_moved": "2.54 to 2.65 Å"}, "by_the_learned_potential_alone": {"barrier_without_size_correction_eV": 0.95, "energies_along_the_limiting_hop_without_size_correction_eV": [0.21, 0.41, 0.79, 1.09, 0.79, 0.4, 0.22], "limiting_hop_bows_by_Å": 0.2}}, "ground_state": {"method": "r²SCAN+rVV10", "program": "dft", "energy_above_hull_meV_per_atom": 12, "magnetic_order": "none"}, "notes_on_the_results": {"notes": ["The supercell has 64 atoms and repeats every 12.3 Å, with the crystal's lattice held. The interstitial is neutral, since the crystal comes out as a metal. If the real one has a gap, its interstitial may be charged, and have another barrier.", "As the potential relaxes it in this supercell, without DFT, the interstitial can rest in several forms. Form A is at (0.13, 0.13, 0.87), with 3 As at 2.71 Å and 1 Sb at 2.84 Å. Form B, which is 0.17 eV higher, is at (0.12, 0.38, 0.12), with 4 As at 2.73 Å and 6 In at 3.20 Å. Form C, which is 0.21 eV higher, is at (0.25, 0.50, 0.00), with 4 In at 2.91 Å, 1 Sb at 3.07 Å and 5 As at 3.08 to 3.19 Å. Form D, which is 0.32 eV higher, is at (0.25, 0.25, 0.75), with 4 In at 2.89 Å and 6 As at 3.10 Å.", "The barrier isn't corrected for the strain between the defect and its periodic copies, which is often worth 0.1 eV. The potential's correction, from a cell of 256 atoms (21.3 Å), wasn't applied, since the potential is too far from r²SCAN+rVV10 here.", "On the potential's interstitial and saddle, r²SCAN+rVV10 found forces of 0.16 eV/Å (rms). Relaxing them in r²SCAN+rVV10 moved atoms by up to 0.18 Å. That took 1 step for the interstitial and 3 steps for the saddle.", "In the supercell the potential has 0.95 eV for the saddle that limits its own easiest path, and on the same structures, with no atom moved, a second potential, PET-OMat, has 0.79 eV.", "The search follows a limited number of forms and hops, and can miss a lower path. Of 6 candidate hops, all were followed to a saddle.", "The remaining notes are on the crystal's structure and ground state.", "The ground state's bands, in r²SCAN+rVV10, touch or overlap only slightly, and that functional can close a real gap."]}, "run_times": {"this_property": ["The learned potential PET-MAD, relaxations and nudged elastic bands for an interstitial's hops (65 atoms, at least 6 paths, minima and saddles relaxed again with 257 atoms): 2.0 min on 16 vCPUs (AMD EPYC).", "The learned potential PET-MAD, finite-difference Hessian to precondition DFT's steps, 9 runs (65 atoms): 44 to 73 s each on 4 vCPUs, summing to 9.5 min.", "r²SCAN+rVV10 single point, 31 runs (65 atoms, 32 k-points): 40 s to 3.3 min each on 16 vCPUs (AMD EPYC), summing to 53 min.", "Together these used 15 vCPU-hours."]}}